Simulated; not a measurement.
{"formula": "Sc2(SeO3)3·3H2O", "space_group": "R3c", "property": "large polarons", "method": {"name": "r²SCAN, by Fröhlich's model and Feynman's solution of it, from the band masses, the Born charges and the vibrations at Γ", "program": "dft", "known_error": "In our tests on six simple semiconductors and halides, the electrons' coupling lay within 20% of the value that follows from measurements in five (listed by Devreese, arXiv:cond-mat/0004497) and was half of it in CuCl (whose measured phonon we took from memory), and holes, edges of d or f bands and compounds of Pb, Bi or Po weren't tested."}, "notes": ["Spin–orbit coupling is left out. Where an edge is made of the levels of Se, other than s levels, it can change that carrier's mass severalfold, and the other values change with the mass.", "Masses are in electron masses, at the polar phonons' energy from each band edge, and α is the Fröhlich coupling. The model leaves out short-range forces, which can trap a carrier whatever its α.", "Here k is in the reciprocal vectors of the cell that is given.", "The remaining notes are on the crystal's structure and ground state.", "The gap in r²SCAN is typically 20 to 30% too narrow, by our tests."], "values": {"electron_frohlich_coupling": 9.6, "electron_polaron_binding_meV": null, "electron_polaron_mass_m_e": null, "hole_frohlich_coupling": null, "hole_polaron_binding_meV": null, "hole_polaron_mass_m_e": null, "mean_longitudinal_polar_phonon_meV": 66}, "structure": {"cell": {"a": 9.664, "c": 20.813}, "sites": [["Sc", "6a", 0, 0, 0], ["Sc", "6a", 0, 0, 0.2358], ["H", "18b", 0.0307, 0.4457, 0.1075], ["H", "18b", 0.1199, 0.2038, 0.3912], ["Se", "18b", 0.1636, 0.3871, 0.2835], ["O", "18b", 0.0641, 0.1955, 0.4311], ["O", "18b", 0.05, 0.2058, 0.7898], ["O", "18b", 0.1845, 0.4694, 0.7187], ["O", "18b", 0.182, 0.4759, 0.8446]], "relaxed_in": "r²SCAN", "starting_structure": "a measured one from the Crystallography Open Database"}, "ground_state": {"method": "r²SCAN", "program": "dft", "energy_above_hull_meV_per_atom": 0, "magnetic_order": "none"}, "notes_on_the_results": {"notes": ["ε∞ is 2.98 and ε₀ is 7.38, and 1/ε∞ − 1/ε₀, as a mean over directions, is 0.200. The longitudinal polar modes that screen most lie between 34 and 108 meV. One mean stands for them only roughly.", "Electrons, at a point near k = (0.03, 0, 1.07): the conductivity mass is 9.0, and α uses ⟨√m⟩² = 10. Summed over the polar modes, α is 9.60, and with a mean phonon of 66 meV the length √(ħ/2mω) is 2.4 Å. The polaron is bound by 835 meV, and its mass is 940. The polaron's binding and mass count as no value, since so strongly coupled a carrier may well trap itself and hop, which a large polaron's model doesn't describe.", "Holes, at Γ: the conductivity mass is 8.5, and α uses ⟨√m⟩² = 10, over 2 bands. Summed over the polar modes, α is 9.54, and with a mean phonon of 66 meV the length √(ħ/2mω) is 2.4 Å. The polaron is bound by 826 meV, and its mass is 890. The bands' mixing, which is left out, would make the polaron heavier. By direction and band, the masses run from about 4.7 to 24 or more, so one mass stands for them only roughly. The polaron's binding and mass are unsure, since so strongly coupled a carrier may well trap itself and hop, which a large polaron's model doesn't describe. None of these numbers for the holes counts as a value, since in r²SCAN another valley at the zone-boundary point k = (0, 0.5, 1), or a flat stretch of the band, lies within 0.05 eV of their edge, and the model leaves that out."]}, "run_times": {"this_property": ["r²SCAN DFPT Γ-point phonons, permittivity and Born charges with their ground state (46 atoms, 3×3×3 k-mesh, further k-points of its own for the field's response): 80 s on 16 vCPUs (AMD EPYC).", "r²SCAN single point with band energies, 4 runs (46 atoms, 3×3×3 k-mesh): from 29 s (bands at 17 k-points) to 68 s (bands at 204 k-points) on 16 vCPUs, summing to 3.1 min.", "r²SCAN single point with band energies (46 atoms, 3×3×3 k-mesh, bands at 1 k-point): 43 s on 4 vCPUs (Intel Xeon).", "Together these used 74 vCPU-minutes."]}}